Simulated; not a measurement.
{"series": "Core levels after adsorption of the dimethylaminosilanes on bare W(110)", "what_changes": "the number of amino groups", "about": "These values are gathered from the members' own records, and the series may have further members that aren't given here. A pair of members is compared in the methods that have both. The methods disagree on it if two put it in opposite orders, each by more than any stated margin, and it's otherwise too close to tell if one is within that margin. Signs are counted likewise. A percentage is null where the mean size is within the margin. Agreement between methods doesn't show that they're right.", "quantities": [{"quantity": "Si 2p3/2 binding energy from the Fermi level, in eV", "methods_and_checks": ["Plane-wave PAW DFT in VASP 6.6.1, as the difference of total energies with and without a core hole, corrected on a surface for the hole's periodic images. Each functional takes the same structure, which r²SCAN+rVV10 in our DFT code relaxed, mostly from a learned potential's proposal. Each element's binding energies are tied to one measured line, so the functionals' agreement on their size shows little, and it's their changes between members that test them. The runs have a frozen core, and on our test molecules r²SCAN's 2p shifts of Al, Si, P and S were on average 6 to 7% larger than all-electron PySCF's, by up to 0.6 eV, and some metals' were off by as large a share or more. A small shift whose initial- and final-state parts nearly cancel can be off by a larger one. A member with unlike atoms of an element gives the sort that its note names. Unless the quantity names an element, that atom can be of another element from one member to the next, as the one that binds comes first. Outside metals each face has its own zero, its vacuum level, so a change of binding energy between faces includes that of their potentials, and spectra wouldn't show it as it stands. Members can differ in their site and coverage, and their own records have the known errors."], "members": [{"member": "SiH4", "note": "2p3/2 of Si in SiH4, bonded to 4 H, and to 3 W of the surface; its own record has a doubt; its sort is unchecked against measurements", "r²SCAN": 100.18, "RPBE": 100.21, "PBEsol": 100.22}, {"member": "SiH(NMe2)3", "note": "2p3/2 of Si in SiH(NMe2)3, bonded to H and 3 N; its sort is unchecked against measurements", "r²SCAN": 101.56, "RPBE": 101.52, "PBEsol": 101.51}], "agreement": {"margin": 0.1, "all methods": {"on_each_member's_sign": {"agree": 2, "disagree": 0}, "on_each_pair's_order": {"agree": 1, "disagree": 0}}, "RPBE against r²SCAN": {"on_each_member's_sign": {"agree": 2, "disagree": 0}, "on_each_pair's_order": {"agree": 1, "disagree": 0}, "mean_difference": -0.005, "mean_absolute_difference_as_percent_of_the_mean_size": 0.0, "mean_absolute_difference_in_changes_between_members_as_percent_of_their_mean_size": 5.1}, "PBEsol against r²SCAN": {"on_each_member's_sign": {"agree": 2, "disagree": 0}, "on_each_pair's_order": {"agree": 1, "disagree": 0}, "mean_difference": -0.005, "mean_absolute_difference_as_percent_of_the_mean_size": 0.0, "mean_absolute_difference_in_changes_between_members_as_percent_of_their_mean_size": 6.5}}}, {"quantity": "shift of the named atom's line from the free molecule's, in eV", "methods_and_checks": ["Plane-wave PAW DFT in VASP 6.6.1, as the difference of total energies with and without a core hole, corrected on a surface for the hole's periodic images. Each functional takes the same structure, which r²SCAN+rVV10 in our DFT code relaxed, mostly from a learned potential's proposal. Each element's binding energies are tied to one measured line, so the functionals' agreement on their size shows little, and it's their changes between members that test them. The runs have a frozen core, and on our test molecules r²SCAN's 2p shifts of Al, Si, P and S were on average 6 to 7% larger than all-electron PySCF's, by up to 0.6 eV, and some metals' were off by as large a share or more. A small shift whose initial- and final-state parts nearly cancel can be off by a larger one. A member with unlike atoms of an element gives the sort that its note names. Unless the quantity names an element, that atom can be of another element from one member to the next, as the one that binds comes first. Outside metals each face has its own zero, its vacuum level, so a change of binding energy between faces includes that of their potentials, and spectra wouldn't show it as it stands. Members can differ in their site and coverage, and their own records have the known errors."], "members": [{"member": "SiH4", "note": "2p3/2 of Si in SiH4, bonded to 4 H, and to 3 W of the surface; counted from free SiH4's Si bonded to 4 H; its own record has a doubt; its sort is unchecked against measurements", "r²SCAN": -2.0, "RPBE": -2.21, "PBEsol": -1.96}, {"member": "SiH(NMe2)3", "note": "2p3/2 of Si in SiH(NMe2)3, bonded to H and 3 N; counted from free SiH(NMe2)3's Si bonded to H and 3 N; its sort is unchecked against measurements", "r²SCAN": 0.32, "RPBE": 0.14, "PBEsol": 0.34}], "agreement": {"margin": 0.1, "all methods": {"on_each_member's_sign": {"agree": 2, "disagree": 0}, "on_each_pair's_order": {"agree": 1, "disagree": 0}}, "RPBE against r²SCAN": {"on_each_member's_sign": {"agree": 2, "disagree": 0}, "on_each_pair's_order": {"agree": 1, "disagree": 0}, "mean_difference": -0.195, "mean_absolute_difference_as_percent_of_the_mean_size": 16.8, "mean_absolute_difference_in_changes_between_members_as_percent_of_their_mean_size": 1.3}, "PBEsol against r²SCAN": {"on_each_member's_sign": {"agree": 2, "disagree": 0}, "on_each_pair's_order": {"agree": 1, "disagree": 0}, "mean_difference": 0.03, "mean_absolute_difference_as_percent_of_the_mean_size": 2.6, "mean_absolute_difference_in_changes_between_members_as_percent_of_their_mean_size": 0.9}}}, {"quantity": "shift from the substrate's own line, of a surface atom that the species has changed, in eV", "methods_and_checks": ["Plane-wave PAW DFT in VASP 6.6.1, as the difference of total energies with and without a core hole, corrected on a surface for the hole's periodic images. Each functional takes the same structure, which r²SCAN+rVV10 in our DFT code relaxed, mostly from a learned potential's proposal. Each element's binding energies are tied to one measured line, so the functionals' agreement on their size shows little, and it's their changes between members that test them. The runs have a frozen core, and on our test molecules r²SCAN's 2p shifts of Al, Si, P and S were on average 6 to 7% larger than all-electron PySCF's, by up to 0.6 eV, and some metals' were off by as large a share or more. A small shift whose initial- and final-state parts nearly cancel can be off by a larger one. A member with unlike atoms of an element gives the sort that its note names. Unless the quantity names an element, that atom can be of another element from one member to the next, as the one that binds comes first. Outside metals each face has its own zero, its vacuum level, so a change of binding energy between faces includes that of their potentials, and spectra wouldn't show it as it stands. Members can differ in their site and coverage, and their own records have the known errors."], "members": [{"member": "SiH4", "note": "4f7/2 of surface W bonded to H and 10 W, and to Si of the species; its own record has a doubt; its sort is unchecked against measurements", "r²SCAN": -0.31, "RPBE": -0.29, "PBEsol": -0.29}, {"member": "SiH(NMe2)3", "note": "4f7/2 of surface W bonded to 10 W, and to N of the species; its sort is unchecked against measurements", "r²SCAN": -0.03, "RPBE": -0.03, "PBEsol": -0.03}], "agreement": {"margin": 0.1, "all methods": {"on_each_member's_sign": {"agree": 1, "disagree": 0, "too_close_to_tell": 1}, "on_each_pair's_order": {"agree": 1, "disagree": 0}}, "RPBE against r²SCAN": {"on_each_member's_sign": {"agree": 1, "disagree": 0, "too_close_to_tell": 1}, "on_each_pair's_order": {"agree": 1, "disagree": 0}, "mean_difference": 0.01, "mean_absolute_difference_as_percent_of_the_mean_size": 5.9, "mean_absolute_difference_in_changes_between_members_as_percent_of_their_mean_size": 7.1}, "PBEsol against r²SCAN": {"on_each_member's_sign": {"agree": 1, "disagree": 0, "too_close_to_tell": 1}, "on_each_pair's_order": {"agree": 1, "disagree": 0}, "mean_difference": 0.01, "mean_absolute_difference_as_percent_of_the_mean_size": 5.9, "mean_absolute_difference_in_changes_between_members_as_percent_of_their_mean_size": 7.1}}}]}